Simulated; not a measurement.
{"formula": "CaZrSi2O7", "space_group": "C2", "property": "spin–orbit splittings at the band edges", "method": {"name": "r²SCAN with spin–orbit coupling", "program": "dft", "known_error": "In our tests on 11 semiconductors with no atom heavier than tellurium, r²SCAN's split-off energies were typically 5% under the measured ones (in Carrier and Wei, arXiv:cond-mat/0403409), while its gaps are usually too narrow, and its spin splittings have had only one test against measurement (Sakano et al., arXiv:1205.3005)."}, "notes": ["The bands, and so the gap, were made self-consistent with spin–orbit coupling, with no atom moved.", "Coordinates of k are in the reciprocal axes of the conventional cell.", "The remaining notes are on the crystal's structure and ground state.", "The gap in r²SCAN is typically 20 to 30% too narrow, by our tests."], "structure": {"cell": {"a": 6.855, "b": 8.678, "c": 4.69, "beta": 101.54}, "sites": [["Ca", "2a", 0, 0, 0], ["Zr", "2a", 0, 0.6087, 0], ["Si", "4c", 0.213, 0.2859, 0.4184], ["O", "2b", 0, 0.2338, 0.5], ["O", "4c", 0.1246, 0.7929, 0.2805], ["O", "4c", 0.1907, 0.447, 0.2367], ["O", "4c", 0.2353, 0.6467, 0.7878]], "relaxed_in": "r²SCAN", "starting_structure": "a measured one from the Crystallography Open Database"}, "values": {"r²SCAN_gap_without_the_coupling_eV": 5.36, "r²SCAN_gap_with_the_coupling_eV": 5.36, "valence_top_at": "Γ", "conduction_bottom_at": "zone-boundary point k = (0, 1, 0)", "valence_spin_splitting_meV": 0, "valence_spin_splitting_coefficient_α_eV_Å": "under 0.05", "conduction_spin_splitting_meV": 0, "conduction_spin_splitting_coefficient_α_eV_Å": "under 0.05"}, "ground_state": {"method": "r²SCAN", "program": "dft", "energy_above_hull_meV_per_atom": 9, "magnetic_order": "none"}, "notes_on_the_results": {"notes": ["Without the coupling, neither edge is a threefold level that lies clear of the other bands, so no split-off energy is given.", "Spins at the valence edge: the band's two branches lie within 1 meV of each other. Near Γ they have no splitting that is linear in k, or one with a coefficient under 0.05 eV Å.", "Spins at the conduction edge: the band's two branches lie within 1 meV of each other. Near the zone-boundary point k = (0, 1, 0) they have no splitting that is linear in k, or one with a coefficient under 0.05 eV Å."]}, "run_times": {"this_property": ["r²SCAN+SOC single point with band energies (11 atoms, 75 k-points, with a search for the band edges): 63 s on 16 vCPUs (Intel Xeon)."]}}